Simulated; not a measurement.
{"formula": "Ca3Rh8B6", "space_group": "Fmmm", "property": "dilute substitutional solute", "of": {"solute": "Se"}, "method": {"name": "r²SCAN supercell, relaxed in a fixed cell and corrected for its strain", "program": "dft", "known_error": "In pure non-magnetic metals, plain r²SCAN missed 22 measured heats of solution by 0.13 eV on average and up to 0.5, 32 changes of volume by 0.6 Å³ and up to 3.8, with transition metals' the worst, and 18 bindings with a vacancy by 0.07 eV and up to 0.2, and all three heats at saturation were 0.3 to 0.7 eV too high; no compound was checked."}, "notes": ["One atom of Se took the place of one of B or Ca or Rh in a supercell of 51 atoms that repeats every 9.6 Å, and the atoms were relaxed in the fixed cell. Each of seven unlike sites was calculated.", "An element's sites are numbered in the order in which the structure lists them."], "structure": {"cell": {"a": 5.499, "b": 9.725, "c": 17.01}, "sites": [["Ca", "4a", 0, 0, 0], ["Ca", "8i", 0, 0, 0.1821], ["Rh", "8f", 0.25, 0.25, 0.25], ["Rh", "8i", 0, 0, 0.4136], ["Rh", "16j", 0.25, 0.25, 0.0848], ["B", "8h", 0, 0.3335, 0], ["B", "16m", 0, 0.16, 0.3288]], "relaxed_in": "r²SCAN", "starting_structure": "a measured one from the Crystallography Open Database"}, "values": {"replaces": "B", "site": ["B", "16m", 0, 0.16, 0.3288], "heat_of_solution_from_its_element_eV": -0.17, "chemical_potential_of_the_replaced_atom_for_that_heat_from_its_element_eV": -1.11, "heat_of_solution_at_saturation_eV": 3.44, "change_of_volume_Å3_per_solute_atom": 11.2}, "ground_state": {"method": "r²SCAN", "program": "dft", "energy_above_hull_meV_per_atom": 0, "magnetic_order": "none"}, "notes_on_the_results": {"notes": ["Its heat of solution on B2 is −0.17 eV, counted from trigonal Se (space group P3_121), so dissolving it gives off heat. That is for the growth of the host that favours the solute most, with a chemical potential, counted from the element at 0 K, of −1.11 eV for B, in equilibrium with solid Ca₇Rh₂₀B₁₄ from the Materials Project and solid Ca₅Rh₂ from Alexandria. The heat would be 0.44 eV on B1, 1.08 eV on Ca1, 1.32 eV on Ca2, 2.37 eV on Rh2, 2.83 eV on Rh3 and 3.26 eV on Rh1, in the growth that favours each. So those differences needn't be site preferences. The Se prefers the site of B2 to that of Rh2 by 2.69 eV where the host is grown poorest in B, the site of B2 to that of Ca1 by 0.45 eV where it is poorest in Ca, and the site of B2 to that of Ca1 by 0.87 eV where it is poorest in Rh. At saturation the heat on B2 is 3.44 eV, with chemical potentials, counted from the elements at 0 K, of −2.81 eV for Se and −0.31 eV for B, in equilibrium with solid Ca₇Rh₂₀B₁₄ from the Materials Project, solid RhB from the Materials Project and solid CaSe from the Materials Project. The higher the heat at saturation, the less dissolves.", "With the Se on B2, relaxing moves the nearest atoms: 5 Rh by 0.02 to 0.32 Å outwards. The Se ends 0.67 Å off the site, and as nearest neighbours has 5 Rh at 2.30 to 2.68 Å, 1 B at 2.62 Å and 1 Ca at 2.71 Å. By the cell's stress and the host's bulk modulus, each atom of Se would swell the crystal by 11.2 Å³, or 84% of a mean atom's volume. For the fixed cell's strain, 0.07 eV has been taken off its energy there. For a large misfit, larger cells changed the heats by up to 0.2 eV in our three tests, and may change them by more. This state has no moments, and no run started with one on the solute.", "On B1 the Se would change the volume by +17.2 Å³, and has 6 Rh at 2.33 to 2.40 Å. On Ca1 it would change the volume by +0.7 Å³, ends 0.71 Å off the site, and has 4 Rh at 2.55 Å, 3 B at 2.61 to 3.04 Å and 2 Ca at 2.95 Å. On Ca2 it would change the volume by −0.8 Å³, ends 0.60 Å off the site, and has 2 B at 2.41 Å and 4 Rh at 2.78 Å. On Rh2 it would change the volume by +11.8 Å³, and has 4 B at 2.13 to 2.78 Å.", "No site between the atoms was calculated. Each cell was relaxed again after the Se had been pushed 0.3 Å off its place, so that no symmetry could hold it. That lowered the cell's energy by 0.45 eV for the lone Se on Ca1, and the results above are for that form. A lower form may still have been missed. Zero-point motion and the entropy of vibrations are left out."]}, "run_times": {"this_property": ["Choice of a supercell: 2 s on 16 vCPUs (Intel Xeon).", "r²SCAN single point, 19 runs: from 12 s (17 atoms, 648 k-points) to 2.6 min (51 atoms, 6×6×6 k-mesh) on 16 vCPUs, summing to 18 min.", "r²SCAN relaxation in a fixed cell, 22 runs (51 atoms, 3×3×3 k-mesh): from 12 s (5 steps) to 79 s (7 steps) on 16 vCPUs, summing to 13 min.", "Together these used 8.3 vCPU-hours.", "Its runs, timed or not, include those on the perfect crystal, but not any shared ones behind its elements' energies and its competing phases."]}}